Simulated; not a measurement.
{"step": "CHNH2* → CNH2* + H*", "face": "C54-TiSi₂(131)", "about": "Part of a network of reactions for the thermal atomic layer deposition of TiSi2 on itself. The slab was cut from the crystal at rev-vdW-DF2's lattice (a = 4.805, b = 8.267, c = 8.541 Å), and is 7.5 Å thick, with its lowest 50% of atoms held and Si and Ti outermost. In rev-vdW-DF2 its surface energy is 10% above that of the lowest face that was tried, (111), at chemical potentials midway between those of the film's equilibria with its two neighbouring solids. In rev-vdW-DF2's tests of this slab with Cl, CO and an adatom, a finer k-mesh than the energies' moved an energy of adsorption by up to 0.01 eV (0.8%), a wider cell (where the site was the same) by 0.008 eV (0.5%), and more held layers by 0.01 eV (0.7%), where the percentages are of those energies' mean size. By rev-vdW-DF2's static energies this ending would take up more Si even at the film's Si-poor limit, so a lone fragment here binds to a face that would probably be partly covered. The film is taken to be this form of the crystal, though it may grow in another, or be amorphous.", "method": "Plane-wave PAW DFT in our DFT code. rev-vdW-DF2 made the structures and vibrations, from starts that learned potentials proposed, and r²SCAN+rVV10, optB88-vdW and RPBE are single points on those structures. optB88-vdW is close kin to rev-vdW-DF2, so their agreement shows little, and RPBE has no dispersion, so it binds large fragments too weakly. A star marks what is adsorbed. Each fragment is alone in its cell on a clean face, where a film that grows is crowded and rough. Energies are electronic, with no zero-point energy unless they say so. The slab is Ti24Si48, with its lowest 36 atoms held, in a cell of 1.11 nm² by 22.5 Å, with a dipole correction. Its k-mesh is 2×2 shifted for structures and 3×3 shifted for energies, which are extrapolated from a Gaussian smearing of 0.2 eV. Each energy had a search for lower electronic states. rev-vdW-DF2's also tested for a magnet, and the other methods have spin only where it found one. Wavenumbers are with the slab held still, so by the reduced mass the stretch of a bond to one of its atoms is too low, by up to about half where that atom is much the lighter. Reactants and products are each at their lowest found, and apart, from runs that aren't among those timed here. Atoms count as bonded within 1.22 times the sum of their covalent radii plus 0.1 Å, and hollows of different stacking aren't told apart.", "search": "The learned potential PET-MAD began 18 scans and 40 guesses with the bonds half made, and refined the lowest, which it also tried at 24 other places. Another learned potential climbed from 32 copies of the lowest tops. DFT tried 1 of the lowest paths, and a lower one may exist. Moves between sites and conformers are taken to be faster than the step. One calculator jumped between all these structures, which is the likely cause of any warning on its trajectory's energy.", "known_errors": ["Against 15 barriers of small molecules on Ru, Rh, Ir and NiAl, derived from measurements (three are those of functionals that match molecular beams, one of them RPBE), the mean absolute error was 0.41 eV (46% of the mean size) in rev-vdW-DF2, 0.50 (55%) in r²SCAN+rVV10, 0.35 (39%) in optB88-vdW and 0.16 (18%) in RPBE. On average rev-vdW-DF2 put the 7 from the gas 0.56 eV (77%) too low, the 5 splittings on the surface 0.29 eV (31%) too low and the 3 recombinations 0.28 eV (22%) too high. In rev-vdW-DF2, 29 differences between them of over 0.2 eV (0.87 on average) were 58% off, and 86% had the right sign. So rev-vdW-DF2 missed our pass mark (0.2 eV and 25%, with differences under 50% off and 85% right in sign). RPBE met it. Trends between faces are barely tested. No measured case had a halogen, a precursor or a large ligand, or was on Mo or a silicide.", "A random 162 steps were searched again on PET-MAD alone, about three times as hard and from another seed. In rev-vdW-DF2 its top was over 0.1 eV lower (about 14% of a typical barrier) in 24, and that much higher in 11. Only 10 of the lower ones were converged saddles that lead to the products, and those were at most 0.5 eV lower.", "As a test of the program alone, VASP made r²SCAN+rVV10 single points on the same structures for 1099 steps of smaller fragments without spin. Its barriers differed from our DFT code's by a mean 0.004 eV (0.6% of their mean size), and by at most 0.03."], "outcome": "The top is a saddle that was converged on DFT's forces, with a negative curvature along its mode. DFT relaxations from its two sides gave the structures before and after it. Those could stop at 0.05 eV/Å, so either may be a shelf and no true minimum.", "top_above_the_reactants_eV": {"rev-vdW-DF2": 0.74, "r²SCAN+rVV10": 0.82, "optB88-vdW": 0.78, "RPBE": 0.79, "range": "0.08 eV, 10% of their mean size (0.08 eV without RPBE)"}, "reaction_energy_eV": {"rev-vdW-DF2": 0.2, "r²SCAN+rVV10": 0.26, "optB88-vdW": 0.2, "RPBE": 0.25, "range": "0.06 eV, 26% of their mean size (0.06 eV without RPBE)", "signs": "agree"}, "rates": {"about": "By transition-state theory, at kT/h over the highest in free energy of the top and the two sides, with no tunnelling, diffusion or count of equivalent paths. Where two fragments meet, a constant is per site, and is to be multiplied by both coverages. The adsorbate's atoms vibrate harmonically on a rigid slab, with imaginary modes and those under 50 cm⁻¹ raised to that, which understates the entropy of what is loosely bound.", "°C": [200, 300, 400], "forward": {"rev-vdW-DF2_zero_point_change_to_the_top_eV": -0.13, "rev-vdW-DF2_prefactor_over_the_top_at_300_°C_per_s": "7.3e+12", "log10_rate_constant_per_s": {"rev-vdW-DF2": [6.4, 7.6, 8.4], "r²SCAN+rVV10": [5.4, 6.8, 7.7], "optB88-vdW": [5.9, 7.2, 8.0], "RPBE": [5.8, 7.1, 8.0], "range": [1.0, 0.8, 0.7], "range_without_RPBE": [1.0, 0.8, 0.7]}}, "backward": {"rev-vdW-DF2_zero_point_change_to_the_top_eV": -0.03, "rev-vdW-DF2_prefactor_over_the_top_at_300_°C_per_s": "8.6e+12", "log10_rate_constant_per_s": {"rev-vdW-DF2": [7.5, 8.5, 9.2], "r²SCAN+rVV10": [7.2, 8.2, 9.0], "optB88-vdW": [6.9, 8.0, 8.8], "RPBE": [7.4, 8.4, 9.1], "range": [0.6, 0.5, 0.4], "range_without_RPBE": [0.6, 0.5, 0.4]}}}, "in_rev-vdW-DF2": {"apart": {"CHNH2*": "C to 1 Si and 2 Ti; N to 1 Ti", "CNH2*": "C to 1 Si and 2 Ti; N to 1 Ti", "H*": "H to 2 Ti"}, "along_the_path": {"before": {"eV_against_the_top_on_the_structures_mesh": -0.74, "parting_C1–H2_Å": 1.12, "bonded": "C to 1 Si and 2 Ti; N to 1 Ti"}, "top": {"eV_against_the_top_on_the_structures_mesh": 0.0, "parting_C1–H2_Å": 1.62, "bonded": "C to 1 Si and 2 Ti; H to 1 Ti; N to 1 Ti"}, "after": {"eV_against_the_top_on_the_structures_mesh": -0.47, "parting_C1–H2_Å": 2.56, "bonded": "C to 1 Si and 2 Ti; H to 1 Si and 1 Ti; N to 1 Ti"}}, "at_the_top": {"bonds_to_the_slab_Å": {"C1–Si(s)": [1.86], "C1–Ti(s)": [2.05, 2.23], "H2–Ti(s)": [1.79], "N3–Ti(s)": [2.21]}, "own_bonds_Å": {"C1–N3": 1.43, "N3–H4": 1.02, "N3–H5": 1.03}, "bader_charge_e": -1.39, "bader_charges_e": {"C1": -0.89, "H2": -0.17, "N3": -1.1, "H4": 0.39, "H5": 0.38}, "work_function_eV": {"clean": 4.38, "with_it": 3.78}, "d_band_centre_of_the_bonded_atoms_when_clean_eV": 1.09, "largest_move_of_a_slab_atom_Å": 0.18, "wavenumbers_cm-1": "1066i 191 257 392 430 480 548 651 827 1121 1151 1560 1618 3307 3416", "structure_Å": "C1 0.00 0.00 0.96; H2 -0.82 -1.40 1.05; N3 -0.68 0.76 1.96; H4 -0.09 1.26 2.63; H5 -1.43 0.25 2.45; Ti(s) -0.21 -1.28 -0.62; Ti(s) -1.17 1.64 0.00; Si(s) 1.49 0.59 0.02"}}, "run_times": ["a search for a fragment's poses with the learned potential PET-MAD (77 atoms): 188 s on 16 vCPUs (AMD EPYC).", "a search for a step's saddles with the learned potential PET-MAD (77 atoms): 1,463 s on 16 vCPUs (Intel Xeon).", "rev-vdW-DF2 search for a saddle and its ends in our DFT code, with the learned potential PET-MAD choosing the steps (77 atoms): 241 s on 16 vCPUs (AMD EPYC).", "rev-vdW-DF2 relaxation of a slab in our DFT code (72 atoms): 31 s on 16 vCPUs (AMD EPYC).", "rev-vdW-DF2 single point on a slab in our DFT code, with a search for lower electronic states, 3 runs (72 to 77 atoms): 17 to 308 s each on 16 vCPUs (AMD EPYC, Intel Xeon).", "r²SCAN+rVV10 single point on a slab in our DFT code, with a search for lower electronic states, 2 runs (72 to 77 atoms): 97 to 178 s each on 16 vCPUs (AMD EPYC, Intel Xeon).", "optB88-vdW single point on a slab in our DFT code, with a search for lower electronic states, 2 runs (72 to 77 atoms): 41 to 94 s each on 16 vCPUs (AMD EPYC, Intel Xeon).", "RPBE single point on a slab in our DFT code, with a search for lower electronic states, 2 runs (72 to 77 atoms): 38 to 76 s each on 16 vCPUs (Intel Xeon).", "searches for saddles and their ends with a learned potential, and not DFT (77 atoms): 23 s on one shared H100.", "rev-vdW-DF2 force constants of an adsorbate by finite differences in our DFT code (77 atoms): 237 s on 16 vCPUs (AMD EPYC)."]}